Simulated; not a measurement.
{"formula": "Sr2Ag4ZnAl3", "space_group": "P-4m2", "property": "Bader charges", "method": {"name": "r²SCAN, with Bader's analysis of the density", "program": "our DFT code", "known_error": "In our tests on over 100 crystals, our DFT code's and VASP's mean charges of an element differed by 0.01 e in the median, and by about 0.3 e at most, in perchlorates, where our DFT code's match a calculation with all the electrons."}, "notes": ["Sites are numbered by element in the order of the structure's list, and are given only where an element's atoms differ by 0.05 e or more.", "A Bader charge is not an oxidation state: in a salt it's usually smaller, and in an alloy it also counts how the atoms share the space.", "Our own script averages the atoms' charges, and gives any maximum of the density on a bond between two like atoms of a non-metal or metalloid to those atoms.", "Electrons between the atoms, as in an electride, count as an atom's unless the density has a maximum there."], "values": {"mean_charges_e": {"Sr": 1.4, "Ag": -1.36, "Zn": 0.01, "Al": 0.88}, "charges_of_unlike_sites_e": {"Ag1": -1.27, "Ag2": -1.29, "Ag3": -1.44, "Al1": 0.8, "Al2": 0.92}, "mean_basin_volumes_Å3": {"Sr": 19.7, "Ag": 29.0, "Zn": 18.6, "Al": 15.4}}, "structure": {"cell": {"a": 4.584, "c": 10.473}, "sites": [["Sr", "2g", 0, 0.5, 0.2512], ["Ag", "1a", 0, 0, 0], ["Ag", "1b", 0.5, 0.5, 0], ["Ag", "2g", 0, 0.5, 0.6271], ["Zn", "1c", 0.5, 0.5, 0.5], ["Al", "1d", 0, 0, 0.5], ["Al", "2g", 0, 0.5, 0.8769]], "relaxed_in": "r²SCAN", "starting_structure": "a calculated one from the Alexandria database"}, "ground_state": {"method": "r²SCAN", "program": "our DFT code", "energy_above_hull_meV_per_atom": 69, "magnetic_order": "none"}, "run_times": {"this_property": ["Our DFT code, r²SCAN single point with Bader charges (10 atoms, 384 k-points): 37 s on 4 vCPUs (AMD EPYC)."]}}